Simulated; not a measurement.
{"formula": "HfTeSe4", "space_group": "C2/m", "property": "dielectric response", "method": {"name": "r²SCAN perturbation theory for the field, and r²SCAN+rVV10 finite displacements for the vibrations, at 0 K", "program": "dft", "known_error": "In our tests against measurements, in r²SCAN, electronic permittivities over 5, in transition metals' compounds, were typically 16% too high (12 crystals), and static ones over 40 were from 6 to 130% too high, the largest worst (8, mostly measured at room temperature)."}, "notes": ["In our tests on crystals that have gaps under 1.5 eV and no Pb or Bi, the electronic permittivity was up to 40% off.", "The indices and the reflectance, at normal incidence, hold well below the gap and above the vibrations, and the polarisability is by Clausius and Mossotti's relation. A single permittivity is a mean over directions, and the single index and the reflectance follow from the mean electronic permittivity. The principal indices are listed lowest first, and the birefringence is their spread.", "Tensors have x along a and y in the plane of a and b, and a Born tensor is that of the atom at its site's listed position, with a row for each direction of the field. An element's sites are numbered in the structure's order.", "The listed frequencies are harmonic, at Γ and transverse, with each degenerate set given once. Stability away from Γ wasn't calculated.", "The values leave out spin–orbit coupling.", "The remaining notes are on the crystal's structure and ground state.", "Without spin–orbit coupling, a narrow gap in r²SCAN+rVV10 of a compound of Sb, Te, Hg or Tl can be too wide as well as too narrow.", "With spin–orbit coupling a gap in r²SCAN+rVV10 is usually too narrow, so it needn't be nearer the real one than the gap without."], "caution": "Some of these results are doubtful; see the notes after them.", "structure": {"cell": {"a": 14.006, "b": 3.832, "c": 6.795, "beta": 118.46}, "sites": [["Hf", "2a", 0, 0, 0], ["Te", "2d", 0, 0.5, 0.5], ["Se", "4i", 0.1301, 0, 0.8101], ["Se", "4i", 0.375, 0, 0.7173]], "relaxed_in": "r²SCAN+rVV10", "starting_structure": "a calculated one from the Alexandria database"}, "values": {"static_permittivity": 56.2, "electronic_permittivity": 13.9, "ionic_permittivity": 42.3, "refractive_index": 3.73, "principal_refractive_indices": [2.648, 4.109, 4.23], "birefringence": 1.582, "reflectance_below_the_gap": 0.333, "electronic_polarisability_Å3_per_formula_unit": 31.1, "static_permittivity_tensor": [[19.5, 0, -24.5], [0, 92.1, 0], [-24.5, 0, 57.1]], "electronic_permittivity_tensor": [[8.88, 0, -4.11], [0, 16.9, 0], [-4.11, 0, 16.0]], "born_charges_e": [{"site": "Hf", "mean": 5.14, "tensor": [[2.03, 0, -3.06], [0, 6.53, 0], [-2.66, 0, 6.85]]}, {"site": "Te", "mean": 6.32, "tensor": [[3.07, 0, -2.23], [0, 9.23, 0], [-2.86, 0, 6.66]]}, {"site": "Se1", "mean": -2.97, "tensor": [[-1.24, 0, 0.93], [0, -4.45, 0], [1.44, 0, -3.23]]}, {"site": "Se2", "mean": -2.76, "tensor": [[-1.31, 0, 1.72], [0, -3.44, 0], [1.32, 0, -3.52]]}], "infrared_active_frequencies_cm-1": [43, 48, 83, 92, 102, 112, 144, 210, 228], "permittivity_that_each_adds": [0.77, 6.91, 12.2, 5.62, 9.55, 5.92, 1.2, 0.03, 0.09], "other_optical_frequencies_cm-1": [143, 145, 147, 161, 164, 193], "highest_polar_longitudinal_frequency_cm-1": 232}, "ground_state": {"method": "r²SCAN+rVV10", "program": "dft", "energy_above_hull_meV_per_atom": 31, "magnetic_order": "none"}, "notes_on_the_results": {"notes": ["Light that passes straight through the layers has indices of 4.109 and 4.214, which differ by 0.105. The least direct gap is only 0.77 eV in r²SCAN+rVV10, whose gaps are usually too narrow, so the electronic permittivity and the figures that grow with it may be too large. In our tests r²SCAN's ε∞ was 7% above measurement in GaAs, but 29% in Cu₂O, whose band edge has d states.", "For a field straight across the layers the static permittivity is 7.51. Of the 42.3 that the ions add to the mean permittivity, 12.2 comes from the vibration at 83 cm⁻¹ (kinetic energy 79% Se and 13% Te), 9.55 from that at 102 cm⁻¹ (59% Se and 35% Te) and 6.91 from that at 48 cm⁻¹ (62% Te and 34% Hf). The lowest vibration that adds 0.1 or more is at 43 cm⁻¹ (39% Hf, 37% Te and 24% Se), and adds 0.77. The polar vibrations' mean frequency, weighted by what each adds and taken over inverse squares, is 76 cm⁻¹.", "The lowest optical vibration's kinetic energy is 39% Hf, 37% Te and 24% Se, and the highest one's 47% Se, 38% Te and 15% Hf.", "The structure's symmetry forbids piezoelectricity."]}, "run_times": {"this_property": ["r²SCAN+rVV10 finite-difference Γ-point phonons with their ground state (6 atoms, 240 k-points): 59 s on 16 vCPUs (AMD EPYC).", "r²SCAN DFPT permittivity and Born charges with their ground state (6 atoms, 240 k-points, further k-points of its own for the field's response): 54 s on 16 vCPUs (AMD EPYC).", "Together these used 30 vCPU-minutes."]}}